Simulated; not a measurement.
{"formula": "Ba5Ta4O15", "space_group": "P-3m1", "property": "the electronic and static permittivities, Born charges and optical vibrations at Γ", "method": {"name": "the dielectric response, starting from the crystal as relaxed in r²SCAN+D4", "program": "our DFT code", "run_in": "r²SCAN+D4", "as_run": ["Our DFT code calculated the response to a field by perturbation theory in r²SCAN, and the vibrations at Γ from displacements in r²SCAN+D4, for the relaxed crystal."], "by_quantity": ["birefringence: r²SCAN, of the electrons alone, at long wavelengths; in size", "electronic permittivity: r²SCAN", "refractive index: r²SCAN, of the electrons alone, at long wavelengths"], "in_general": "Perturbation theory gives the electronic permittivity and, except in most magnets, the Born charges. Where it can't take the ground state's functional, another stands in. Harmonic vibrations give the ions' part. Against measurements, r²SCAN's electronic permittivity was typically 5% off (HSE06's 2%), at worst 31% high or 66% low, and the top frequency 3%. Across 120 crystals, r²SCAN's static permittivity was typically 4% off below 20, and 21% above. Our DFT code gives the electrons' response and force constants. A repeat uses VASP. Our own scripts take slopes where runs give only forces or Berry phases, impose symmetry and sum rules, find the modes, and apply Gonze and Lee's formulas."}, "notes": ["Our DFT code calculated the response to a field by perturbation theory in r²SCAN, and the vibrations at Γ from displacements in r²SCAN+D4, for the relaxed crystal."], "values": {"electronic_permittivity": "4.4 (in r²SCAN)", "static_permittivity": 37.2, "refractive_index": "2.099 (in r²SCAN)", "birefringence": "0.11 (in r²SCAN)", "lowest_optical_vibration_at_Γ_in_cm⁻¹": 68, "highest_vibration_at_Γ_without_the_longitudinal_shift_in_cm⁻¹": 867, "highest_vibration_at_Γ_with_the_longitudinal_shift_in_cm⁻¹": 870}, "structure": {"cell": {"a": 5.789, "c": 11.819}, "sites": [["Ba", "1a", 0, 0, 0], ["Ba", "2d", "1/3", "2/3", 0.2116], ["Ba", "2d", "1/3", "2/3", 0.568], ["Ta", "2c", 0, 0, 0.3141], ["Ta", "2d", "1/3", "2/3", 0.8961], ["O", "3e", 0.5, 0, 0], ["O", "6i", 0.1636, 0.8364, 0.3863], ["O", "6i", 0.1687, 0.8313, 0.8091]], "relaxed_in": "r²SCAN+D4", "starting_structure": "a measured one from the Crystallography Open Database"}, "notes_on_the_results": {"notes": ["Electronic permittivity ε∞, with the ions held: 4.56 in the plane of a and b and 4.10 along c, with a mean of 4.40. Well below the gap and above the vibrations, the mean gives a refractive index of 2.099, and the birefringence is 0.110, with the lower index for a field along c.", "Born charges in e, as means over directions, with their range over an element's sites: Ba +2.65 to +3.08, Ta +5.74 to +7.00, O −2.93 to −2.40.", "Static permittivity, with the ions free and the cell held: 46.6 in the plane of a and b and 18.3 along c, with a mean of 37.2. Of the 32.8 that the ions add to the mean, 10.9 comes from the vibration at 187 cm⁻¹ (kinetic energy 54% O and 44% Ta), 7.00 from that at 137 cm⁻¹ (60% Ba, 27% O and 14% Ta) and 6.37 from that at 68 cm⁻¹ (74% Ba and 17% Ta). The polar vibrations' mean frequency, weighted by what each adds and taken over inverse squares, is 117 cm⁻¹.", "Optical vibrations at Γ, without the longitudinal shift, run from 68 to 867 cm⁻¹, and number 69. The lowest one's kinetic energy is 74% Ba and 17% Ta, and the highest one's 98% O. With the field that a long polar wave brings, the highest frequency in any direction is 870 cm⁻¹."]}, "run_times": {"this_calculation": ["Our DFT code, r²SCAN+D4 finite-difference Γ-point phonons with their ground state (24 atoms, 36 k-points): 98 s on 16 vCPUs (AMD EPYC).", "Our DFT code, r²SCAN DFPT permittivity and Born charges with their ground state (24 atoms, 36 k-points, further k-points of its own for the field's response): 12 s on 16 vCPUs (AMD EPYC).", "Together these used 29 vCPU-minutes."]}}